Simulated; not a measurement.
{"formula": "LiAg2RhBr6", "space_group": "R3", "property": "band gap", "method": {"name": "HSE06, without phonons or spin–orbit coupling, but for the values that name the coupling", "program": "dft", "known_error": "In our tests on 13 compounds of Ru, Rh or Os without moments, to which it gave under 2.3 eV, HSE06's gap was always wider than the measured one, by 0.35 eV on average."}, "notes": ["HSE06's band edges were sought on its k-mesh, at points where the ground state's bands lie at or near their edges, and where its own levels pointed to a narrower gap. So a place that symmetry doesn't fix is usually taken from those bands, and is only rough.", "Coordinates of k are in the reciprocal axes of the conventional cell."], "structure": {"cell": {"a": 6.75, "c": 19.089}, "sites": [["Li", "3a", 0, 0, 0], ["Ag", "3a", 0, 0, 0.1575], ["Ag", "3a", 0, 0, 0.6634], ["Rh", "3a", 0, 0, 0.3417], ["Br", "9b", 0.0273, 0.3687, 0.0842], ["Br", "9b", 0.044, 0.6885, 0.9304]], "relaxed_in": "r²SCAN+rVV10", "starting_structure": "a calculated one from the Alexandria database"}, "values": {"band_gap_eV": 2.28, "gap_type": "indirect", "valence_top_at": "zone-boundary point k = (0, 0.5, 1)", "conduction_bottom_at": "near k = (0.43, −0.22, 0.86)", "least_direct_gap_eV": 2.33, "least_direct_gap_at": "zone-boundary point k = (0, 0.5, 1)", "band_gap_with_spin_orbit_eV": 2.26}, "ground_state": {"method": "r²SCAN+rVV10", "program": "dft", "energy_above_hull_meV_per_atom": 39, "band_gap_eV": 1.32, "magnetic_order": "none"}, "notes_on_the_results": {"notes": ["At their nearest, the two edges' k-points lie 0.28 Å⁻¹ apart.", "The gap with spin–orbit coupling is HSE06's, less the 0.02 eV that the coupling takes from the gap in r²SCAN on this structure."]}, "run_times": {"this_property": ["HSE06 single point with band energies (10 atoms, 4×4×4 k-mesh, bands at 1 k-point): 26 s on 16 vCPUs (Intel Xeon).", "r²SCAN single point, 2 runs (10 atoms): 14 s (50 k-points) and 30 s (196 k-points) on 4 vCPUs (Intel Xeon).", "r²SCAN single point with band energies, 4 runs (10 atoms, 50 k-points): from 17 s (bands at 15 k-points) to 26 s (bands at 42 k-points) on 4 vCPUs (Intel Xeon), summing to 83 s.", "r²SCAN+SOC single point with band energies (10 atoms, 50 k-points, with a search for the band edges over many further k-points): 64 s on 16 vCPUs (Intel Xeon).", "Together these used 32 vCPU-minutes.", "Of these, the runs added for a study of the band edges with spin–orbit coupling (methods run: r²SCAN, r²SCAN+SOC) used 26 vCPU-minutes.", "A calculation may also rest on runs that weren't added for it."]}}